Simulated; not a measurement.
{"step": "Ir(cod)(Cp)* → Ir(Cp)* + cod*", "covered_by": "(Cp)*, 2 in the cell, or 1.2 a nm²", "abbreviations": {"cod": "1,5-cyclooctadiene, C8H12", "Cp": "cyclopentadienyl, C5H5"}, "face": "Ir(111)", "about": "Part of a network of reactions for the thermal atomic layer deposition of Ir on itself. The slab was cut from the crystal at rev-vdW-DF2's lattice (a = 3.859 Å), and is 11.1 Å thick, with its lowest 67% of atoms held. In rev-vdW-DF2's tests of this slab with Cl, CO and an adatom, a finer k-mesh than the energies' moved an energy of adsorption by up to 0.02 eV (1.0%), a wider cell (where the site was the same) by 0.05 eV (2.3%), and more held layers by 0.06 eV (2.9%), where the percentages are of those energies' mean size.", "method": "Plane-wave PAW DFT in our DFT code. rev-vdW-DF2 made the structures and vibrations, from starts that learned potentials proposed, and r²SCAN+rVV10, optB88-vdW and RPBE are single points on those structures. optB88-vdW is close kin to rev-vdW-DF2, so their agreement shows little. RPBE has no dispersion, so it binds large fragments too weakly, to the slab and to each other. A star marks what is adsorbed. Energies are electronic, with no zero-point energy unless they say so. PET-MAD ran with D3 dispersion. The slab is Ir150, with its lowest 100 atoms held, in a cell of 1.61 nm² by 30 Å, with a dipole correction. Its k-mesh is 2×2 shifted for structures and 3×3 shifted for energies, which are extrapolated from a Gaussian smearing of 0.2 eV. Each energy had a search for lower electronic states. rev-vdW-DF2's also tested for a magnet, and the other methods have spin only where it found one. In a bond or a structure the slab's atoms are marked (s) and the layer's (l), and z is from the slab's highest atom under the layer alone. Atoms count as bonded within 1.22 times the sum of their covalent radii plus 0.1 Å, and hollows of different stacking aren't told apart. Wavenumbers are with the slab held still, so by the reduced mass the stretch of a bond to one of its atoms is too low, by up to about half where that atom is much the lighter. The layer is held still too, so the stretch of a heavy atom's bond to one of its light atoms can be several times too low. The layer's copies are spectators, and whatever the equation names is added to them. Every structure has that same count, which stay whole on the slab but are arranged anew, and its energy is taken against the layer alone, as its own search arranged it, which needn't be the lowest way. What is added can squeeze the spectators into the rest of a small cell, which can cost more than on a wide face at this coverage. Only a metal atom that is added, bare or in a complex, may bond to spectators, and not if one of its ligands is their like. Any other bond to one counts as another species, and so as another step. Whether such a layer would form, or last at a process's temperature, isn't tested here. Each reactant and product is at its lowest found, in a cell of its own with the whole layer. But Ir(cod)(Cp)* was sought by landing the free molecule, so a lower form may lie behind a barrier. A path may pass through such a form, and the values still count from the given one.", "the_layer_alone_in_rev-vdW-DF2": {"copies_by_their_bonds": {"C to 1 Ir (×5)": 2}}, "search": "The learned potential PET-MAD began 32 scans, tried tops in 112 further arrangements of the spectators, and refined the lowest. DFT tried 2 of its lowest paths, and a lower one may exist. Moves between sites, of the spectators too, are taken to be faster than the step.", "known_errors": ["Against 15 barriers of small molecules on Ru, Rh, Ir and NiAl, derived from measurements (three are those of functionals that match molecular beams, one of them RPBE), the mean absolute error was 0.41 eV (46% of the mean size) in rev-vdW-DF2, 0.50 (55%) in r²SCAN+rVV10, 0.35 (39%) in optB88-vdW and 0.16 (18%) in RPBE. On average rev-vdW-DF2 put the 7 from the gas 0.56 eV (77%) too low, the 5 splittings on the surface 0.29 eV (31%) too low and the 3 recombinations 0.28 eV (22%) too high. In rev-vdW-DF2, 29 differences between them of over 0.2 eV (0.87 on average) were 58% off, and 86% had the right sign. So rev-vdW-DF2 missed our pass mark (0.2 eV and 25%, with differences under 50% off and 85% right in sign). RPBE met it. Trends between faces are barely tested. No measured case had a halogen, a precursor or a large ligand, or was on Mo or a silicide.", "In all 26 whole reactions that were checked against tabulated enthalpies (of metal halides, carbonyls and RuO₄), all four methods put the way from the gaseous precursor to the film too far uphill, by a mean 1.6 to 1.9 eV a molecule (47% to 57% of the mean size). Their spread doesn't show this error, and how it's shared among the steps is unknown.", "That check is of clean faces. Among spectators only two values were checked, water's binding among O on Ru and CO's barrier to burning among O on Rh (with 0.44 of a layer, against the measured 0.5), and the mean absolute error was 0.18 eV (20% of the mean size) in rev-vdW-DF2, 0.33 (37%) in r²SCAN+rVV10, 0.18 (21%) in optB88-vdW and 0.27 (30%) in RPBE. These are too few for a pass.", "A lower arrangement may exist. A fragment that is no step's reactant has seldom had such a start.", "Of 161 random states and tops on covered faces, a search twice as long from another seed found one lower by over 0.1 eV for 29 (18%), by 1.12 eV at most, and only a higher one for 25. It found one for 1 of the 2 that had none.", "In 14 random cases with no spin in the narrower cells, VASP's r²SCAN+rVV10 gave the saddles' heights over their two ends within 0.008 eV of this program's on average (1.0% of their mean size), and 0.04 eV at worst."], "outcome": "The top is a saddle that was converged on DFT's forces, with a negative curvature along its mode. DFT relaxations from its two sides gave the structures before and after it. Those could stop at 0.05 eV/Å, so either may be a shelf and no true minimum. It's the highest point of a path of several stages, not all of which DFT followed. The reactants are still whole on both sides of this saddle, so it only changes how they're bound. A further search went on from there towards the products, and its top lies 1.49 eV lower in rev-vdW-DF2.", "top_above_the_reactants_eV": {"covered": {"rev-vdW-DF2": 2.13, "r²SCAN+rVV10": 2.12, "optB88-vdW": 2.23, "RPBE": 2.76, "range": "0.64 eV, 28% of their mean size (0.11 eV without RPBE)"}, "clean": {"rev-vdW-DF2": 1.73, "r²SCAN+rVV10": 1.73, "optB88-vdW": 1.75, "RPBE": 2.17}}, "top_above_the_free_molecule_eV": {"covered": {"rev-vdW-DF2": 1.08, "r²SCAN+rVV10": 0.79, "optB88-vdW": 0.97, "RPBE": 3.35, "range": "2.56 eV, 165% of their mean size (0.29 eV without RPBE)", "signs": "agree"}, "clean": {"rev-vdW-DF2": 0.51, "r²SCAN+rVV10": 0.17, "optB88-vdW": 0.46, "RPBE": 2.67}}, "rise_of_the_top_from_the_clean_face_eV": {"rev-vdW-DF2": 0.57, "r²SCAN+rVV10": 0.62, "optB88-vdW": 0.5, "RPBE": 0.68, "range": "0.18 eV, 30% of their mean size (0.12 eV without RPBE)", "signs": "agree"}, "rates": {"about": "By transition-state theory, at kT/h over the highest in free energy of the top and the two sides, with no tunnelling, diffusion or count of equivalent paths. Where two fragments meet, a constant is per site, and is to be multiplied by both coverages. The adsorbate's atoms vibrate harmonically on a rigid slab, with imaginary modes and those under 50 cm⁻¹ raised to that, which understates the entropy of what is loosely bound. They leave out the layer's own vibrations and the entropy of its arrangements. The products apart have no energy here, so no rise to them is counted.", "°C": [200, 300, 400], "forward": {"rev-vdW-DF2_zero_point_change_to_the_top_eV": -0.21, "rev-vdW-DF2_prefactor_over_the_top_at_300_°C_per_s": "2.1e+13", "log10_rate_constant_per_s": {"rev-vdW-DF2": [-7.3, -3.6, -0.9], "r²SCAN+rVV10": [-7.2, -3.5, -0.9], "optB88-vdW": [-8.3, -4.4, -1.7], "RPBE": [-14.0, -9.1, -5.7], "range": [6.8, 5.6, 4.8], "range_without_RPBE": [1.1, 0.9, 0.8]}}, "from_the_gas": {"about": "Of an ideal gas that is trapped at every collision, and then either leaves or takes this step, on 15 sites a nm². It assumes a free way to where the path begins, which may be a ready hole in the layer, so the real chance may be orders of magnitude lower.", "collisions_per_site_and_s_at_10_Pa": [4200.0, 3800.0, 3500.0], "log10_chance_per_collision_if_the_way_in_is_free": {"rev-vdW-DF2": [-14.1, -12.3, -10.9], "r²SCAN+rVV10": [-11.1, -9.8, -8.8], "optB88-vdW": [-12.9, -11.3, -10.1], "RPBE": [-38.3, -32.3, -28.0], "range": [27.2, 22.5, 19.2], "range_without_RPBE": [3.0, 2.5, 2.1]}}}, "in_rev-vdW-DF2": {"apart": {"Ir(cod)(Cp)*": "no bond to the slab"}, "along_the_path": {"before": {"eV_against_the_top_on_the_structures_mesh": -2.05, "parting_Ir1–C2_Å": 2.12, "bonded": "no bond to the slab"}, "top": {"eV_against_the_top_on_the_structures_mesh": 0.0, "parting_Ir1–C2_Å": 2.26, "bonded": "C to 1 Ir (×2)"}, "after": {"eV_against_the_top_on_the_structures_mesh": -1.43, "parting_Ir1–C2_Å": 2.27, "bonded": "Ir to 1 Ir; C to 1 Ir (×2)"}}, "at_the_top": {"bonds_to_the_slab_Å": {"C2–Ir(s)": [2.22], "C4–Ir(s)": [2.13]}, "own_bonds_Å": {"Ir1–C2": 2.26, "Ir1–H3": 1.93, "C2–H3": 1.2, "Ir1–C4": 2.41, "C2–C4": 1.5, "Ir1–H5": 1.85, "C4–H5": 1.22, "C4–C6": 1.53, "C6–C9": 1.53, "C9–C12": 1.5, "C12–C14": 1.36, "C14–C16": 1.49, "C2–C19": 1.52, "C16–C19": 1.55, "Ir1–C22": 2.21, "Ir1–C24": 2.19, "C22–C24": 1.44, "Ir1–C26": 2.21, "C24–C26": 1.44, "Ir1–C28": 2.25, "C26–C28": 1.43, "Ir1–C30": 2.22, "C22–C30": 1.43, "C28–C30": 1.44}, "bader_charge_e": 0.28, "bader_charges_e": {"Ir1": 0.44, "C2": -0.26, "C4": -0.15, "C6": 0.04, "C9": 0.04, "C12": -0.05, "C14": -0.04, "C16": 0.05, "C19": 0.05, "C22": -0.07, "C24": -0.08, "C26": -0.09, "C28": -0.07, "C30": -0.1}, "work_function_eV": {"the_layer_alone": 4.5, "with_it": 3.29}, "wavenumbers_cm-1": "188i 82i 29 40 58 72 80 86 128 140 158 181 190 228 265 278 300 312 323 337 396 469 493 513 558 587 664 676 687 740 777 789 800 807 810 814 829 832 859 872 876 887 941 955 974 978 988 989 1029 1030 1033 1059 1087 1096 1123 1166 1187 1199 1207 1231 1244 1265 1283 1297 1313 1319 1321 1332 1380 1382 1393 1395 1410 1418 1459 1585 1899 2069 2837 2896 2913 2935 2945 2950 2973 2992 3023 3038 3039 3058 3125 3141 3148", "to_the_nearest_spectators_Å": ["H7–H(l) 2.07", "H21–H(l) 2.64"], "structure_Å": "Ir1 0.00 0.00 3.21; C2 1.22 1.50 2.05; H3 0.06 1.33 1.81; C4 2.05 0.26 1.98; H5 1.38 -0.73 2.22; C6 3.36 0.20 2.78; H7 4.06 -0.45 2.23; H8 3.82 1.19 2.75; C9 3.21 -0.36 4.20; H10 3.10 -1.45 4.14; H11 4.16 -0.19 4.75; C12 2.06 0.17 5.00; H13 1.62 -0.53 5.72; C14 1.61 1.45 5.03; H15 0.79 1.69 5.72; C16 2.18 2.59 4.25; H17 2.02 3.53 4.80; H18 3.27 2.47 4.15; C19 1.54 2.76 2.84; H20 0.60 3.32 2.93; H21 2.21 3.42 2.24; C22 -1.58 -1.55 3.17; H23 -1.64 -2.30 2.37; C24 -2.17 -0.24 3.10; H25 -2.76 0.15 2.27; C26 -1.86 0.46 4.32; H27 -2.18 1.46 4.58; C28 -1.08 -0.43 5.14; H29 -0.68 -0.20 6.12; C30 -0.88 -1.65 4.41; H31 -0.32 -2.52 4.75; Ir(s) 0.88 2.00 -0.09; Ir(s) 2.24 -0.34 -0.06; H(l) 5.24 -2.13 2.51; H(l) 4.70 4.22 2.57"}}, "notes": ["Ir(cod)(Cp)* is bound differently on the clean face (C to 1 Ir), so the two faces' values are of unlike states.", "On the clean face, the reactants are still whole on both sides of the saddle, so it only changes how they're bound.", "In RPBE the reactant lies above the free molecule at this structure, so barriers and rates from that state mean little there."], "doubts": ["Some of these results are doubtful; see the notes after them."], "notes_on_the_results": {"doubts": ["The top has a second imaginary mode, of 82i cm⁻¹, so a lower structure may lie near."]}, "run_times": ["a search for a fragment's layers with the learned potential PET-MAD (230 atoms): 4,885 s on 16 vCPUs (AMD EPYC).", "anneals by molecular dynamics, and relaxations with a learned potential, and not DFT (170 atoms): 148 s on one shared H100.", "relaxations with a learned potential, and not DFT (170 atoms): 1 s on one shared H100.", "rev-vdW-DF2 relaxation of a slab in our DFT code, 4 runs (170 atoms): 290 to 382 s each on 16 vCPUs (AMD EPYC).", "a run of our DFT code that needed more memory, 6 runs (170 to 201 atoms): 323 to 5,394 s each on 16 vCPUs (AMD EPYC, Intel Xeon).", "rev-vdW-DF2 single point on a slab in our DFT code, with a search for lower electronic states, 2 runs (170 to 201 atoms): 1,136 to 1,182 s each on 32 vCPUs (AMD EPYC, Intel Xeon).", "a search for a fragment's poses with the learned potential PET-MAD (181 atoms): 1,373 s on 16 vCPUs (AMD EPYC).", "a search for a step's saddles with the learned potential PET-MAD, 3 runs (181 to 201 atoms): 3,902 to 11,821 s each on 16 vCPUs (AMD EPYC, Intel Xeon).", "a search for a fragment's poses among spectators with the learned potential PET-MAD (201 atoms): 963 s on 16 vCPUs (AMD EPYC).", "rev-vdW-DF2 search for a saddle and its ends in our DFT code, with the learned potential PET-MAD choosing the steps, 2 runs (201 atoms): 2,416 to 11,481 s each on 16 vCPUs (AMD EPYC, Intel Xeon).", "r²SCAN+rVV10 single point on a slab in our DFT code, with a search for lower electronic states (170 atoms): 847 s on 16 vCPUs (AMD EPYC).", "optB88-vdW single point on a slab in our DFT code, with a search for lower electronic states (170 atoms): 274 s on 16 vCPUs (AMD EPYC).", "RPBE single point on a slab in our DFT code, with a search for lower electronic states (170 atoms): 286 s on 16 vCPUs (AMD EPYC).", "rev-vdW-DF2 single point on a slab in our DFT code, with a search for lower electronic states (170 atoms): 249 s on 16 vCPUs (Intel Xeon).", "r²SCAN+rVV10 single point on a slab in our DFT code, with a search for lower electronic states (201 atoms): 608 s on 32 vCPUs (AMD EPYC).", "optB88-vdW single point on a slab in our DFT code, with a search for lower electronic states (201 atoms): 210 s on 32 vCPUs (Intel Xeon).", "RPBE single point on a slab in our DFT code, with a search for lower electronic states (201 atoms): 129 s on 32 vCPUs (AMD EPYC).", "rev-vdW-DF2 force constants of an adsorbate by finite differences in our DFT code, 5 runs (201 atoms): 1,818 to 4,810 s each on 32 vCPUs (AMD EPYC, Intel Xeon).", "rev-vdW-DF2 force constants of an adsorbate by finite differences in our DFT code (201 atoms): 4,117 s on 16 vCPUs (AMD EPYC)."]}